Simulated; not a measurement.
{"formula": "LaMg3Ga2", "space_group": "Immm", "property": "relaxed structure and formation energy", "method": {"name": "r²SCAN", "program": "dft", "known_error": "On alloys and other crystals with few anions or none in our tests, it missed measured formation enthalpies by 0.05 eV per atom and volumes by 1.5% on average. Its competing phases and elements may have used any of our builds. Put on one zero, their energies agreed within 0.13 meV per atom in nine of ten, but about one magnetic run in fifty ended in another state."}, "notes": ["A learned potential took the relaxation's first steps, and DFT finished it. No distortion of lower symmetry was looked for, except any that an order of spins or orbitals brings, so the crystal may be unstable against one.", "The hull is built from a list of measured and predicted phases of these elements, in the same method. Most of those were relaxed by a learned potential and then loosely by DFT, which in a few left the potential's cell as it was.", "The states at the Fermi level are averaged over about 0.1 eV.", "A label such as Mg1 counts that element's sites, in the structure's order.", "The formation energy is relative to double hcp La, hcp Mg and α-Ga."], "values": {"formation_energy_eV_per_atom": -0.363, "energy_above_hull_meV_per_atom": 72, "cohesive_energy_eV_per_atom": 2.82, "band_gap_eV": 0.0, "states_at_fermi_level_per_eV_per_atom": 0.2, "unenhanced_sommerfeld_coefficient_mJ_per_K2_per_mol_of_atoms": 0.48, "density_g_per_cm3": 4.19, "volume_Å3_per_atom": 23.21, "magnetic_order": "none", "dimensions_of_bonding": 3, "is_polar": false, "nearest_neighbours_Å": {"Ga–Ga": 2.5, "Mg–Ga": 2.72, "La–Ga": 3.24}, "neighbours": {"La": "6 Ga (4 at 3.24 and 2 at 3.36 Å), 8 Mg (2 at 3.36, 2 at 3.41 and 4 at 3.51 Å) and 1 La at 3.87 Å", "Mg1": "4 Ga (2 at 2.76 and 2 at 3.16 Å), 5 Mg (1 at 2.84 and 4 at 3.27 Å) and 2 La at 3.41 Å", "Mg2": "4 Ga (1 at 2.72, 2 at 2.82 and 1 at 3.35 Å), 3 Mg (1 at 3.19 and 2 at 3.27 Å) and 3 La (1 at 3.36 and 2 at 3.51 Å)", "Ga1": "1 Ga at 2.50 Å, 4 Mg (2 at 2.72 and 2 at 2.76 Å) and 4 La at 3.24 Å", "Ga2": "8 Mg (4 at 2.82, 2 at 3.16 and 2 at 3.35 Å) and 2 La at 3.36 Å"}, "lowest_mixture_of_other_formulas": [{"formula": "LaMg2Ga2", "space_group": "I4/mmm", "share_of_atoms": 0.833, "formation_energy_eV_per_atom": -0.523, "structure_is_from": "OQMD"}, {"formula": "Mg", "share_of_atoms": 0.167}], "energy_above_that_mixture_meV_per_atom": 72}, "structure": {"cell": {"a": 4.554, "b": 8.458, "c": 14.466}, "sites": [["La", "4i", 0, 0, 0.1337], ["Mg", "4g", 0, 0.332, 0], ["Mg", "8l", 0, 0.1885, 0.3382], ["Ga", "4h", 0, 0.3523, 0.5], ["Ga", "4j", 0.5, 0, 0.3045]], "relaxed_in": "r²SCAN", "before_relaxation": {"source": "a calculated one from the Alexandria database", "space_group": "Immm", "cell": {"a": 4.573, "b": 8.494, "c": 14.513}, "sites": [["La", "4i", 0, 0, 0.1331], ["Mg", "4g", 0, 0.3326, 0], ["Mg", "8l", 0, 0.19, 0.3371], ["Ga", "4h", 0, 0.3514, 0.5], ["Ga", "4j", 0.5, 0, 0.3004]]}}, "notes_on_the_results": {"notes": ["Another structure of this formula, one from Alexandria in space group C2/m, lies 47 meV per atom below the crystal. That structure has a formation energy of −0.410 eV per atom and 22.9 Å³ per atom, and is listed with 12 atoms in its primitive cell. On its own mesh of k-points, that structure's gap is zero in r²SCAN.", "No lower state came from starting with parallel or opposed spins.", "Its electrons could fill whole bands, but these overlap the next by at least 0.81 eV."]}, "run_times": {"relaxation_and_ground_state": ["The learned potential PET-MAD, first guess at the structure, which DFT may not use (12 atoms): 13 s on 4 vCPUs (AMD EPYC).", "r²SCAN single point, 6 runs (12 atoms): from 8 s (120 k-points, light settings) to 30 s (120 k-points, spin-polarised, light settings) on 4 vCPUs (Intel Xeon), summing to 1.8 min.", "r²SCAN single point, 5 runs: from 10 s (12 atoms, 324 k-points) to 19 s (24 atoms, 64 k-points, spin-polarised, light settings) on 16 vCPUs (Intel Xeon), summing to 73 s.", "r²SCAN relaxation (12 atoms, 135 k-points, 5 steps): 11 s on 16 vCPUs (Intel Xeon).", "r²SCAN single point with band energies, 4 runs (12 atoms, 192 k-points): from 11 s (bands at 30 k-points) to 51 s (bands at 487 k-points) on 16 vCPUs (Intel Xeon), summing to 98 s.", "Together these used 57 vCPU-minutes."]}}